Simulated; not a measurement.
{"formula": "ZnTe", "space_group": "F-43m", "property": "a dopant's or impurity's charge states, levels and formation energy", "of": {"defect": "Rh on Zn's site"}, "series": ["Guests on Zn's site in ZnTe (F-43m)", "Rh on Zn's site in different crystals"], "results": {"r²SCAN+rVV10": {"method": {"name": "r²SCAN+rVV10 supercell at one k-point, searched from several starting structures in PBEsol, corrected for its size, and set against HSE06's band edges, with the energies of the states that are stable or nearly so from a larger supercell of 128 atoms", "program": "VASP 6.6.1 for the supercells and the alignment of the band edges, and our DFT code for the host's permittivities, gap in HSE06 and competing phases, with our own scripts for the search, the relaxations and the size correction", "known_error": "As it's run here, against 33 measured levels of 4d and 5d metals on a site (21 in Si or Ge), this method was 0.18 eV off on average, or 14% of the gap (35% at worst), and mostly too high, where guessing mid-gap is 26% off. Any that it didn't find in the gap (5) count as at its edge. That passed our mark. The tests of the method as it's run here weren't blind: the calculation, and our rules for which values count, were refined after results on those cases had been seen, though nothing was fitted to them. Formation energies were checked only for 8 interstitial 3d metals in Si, and were 0.43 eV (16%) from measured ones on average, and mostly too low.", "formation_energies": "They are VASP's, all raised by 0.01 eV, which is our DFT code's difference from it on single points at a charge of 0, each with its own elements. That is because VASP's PAW files here are lighter."}, "values": {"host_band_gap_in_HSE06_eV": 2.32, "stable_charges": [1, 0, -1, -2], "transition_levels": [{"charges": "+1/0", "above_valence_band_eV": 0.35, "below_conduction_band_eV": 1.97}, {"charges": "0/-1", "above_valence_band_eV": 1.24, "below_conduction_band_eV": 1.08}, {"charges": "-1/-2", "above_valence_band_eV": 2.24, "below_conduction_band_eV": 0.09}], "formation_energy_with_fermi_level_at_valence_band_top_eV": {"+2": 1.46, "+1": 1.45, "0": 1.81, "-1": 3.05, "-2": 5.29, "-3": 8.2}, "formation_energy_with_fermi_level_in_mid_gap_eV": 1.81, "growth_for_these_energies": {"favours_the_defect": "most", "chemical_potentials_from_elements_at_0_K_eV": {"Rh": -0.35, "Zn": -0.52}, "in_equilibrium_with": ["solid Rh₃Zn₄ from Alexandria", "solid RhTe₂ (structure by analogy)"]}, "unpaired_electrons": {"+1": null, "0": 3, "-1": 2, "-2": 1}}, "bader_charges": {"method": "Bader's partition of r²SCAN+rVV10's density in our DFT code, on VASP's structures and spins, in units of e. They are usually much smaller than formal charges.", "by_the_cell's_charge": {"+1": {"guest": 0.03, "atom_that_it_replaces": 0.6, "nearest_neighbours": [{"element": "Te", "count": 4, "mean_charge": -0.39, "in_the_perfect_crystal": -0.6}]}, "0": {"guest": 0.07, "atom_that_it_replaces": 0.6, "nearest_neighbours": [{"element": "Te", "count": 4, "mean_charge": -0.47, "in_the_perfect_crystal": -0.6}]}, "−1": {"guest": -0.08, "atom_that_it_replaces": 0.6, "nearest_neighbours": [{"element": "Te", "count": 4, "mean_charge": -0.49, "in_the_perfect_crystal": -0.6}]}, "−2": {"guest": -0.33, "atom_that_it_replaces": 0.6, "nearest_neighbours": [{"element": "Te", "count": 4, "mean_charge": -0.48, "in_the_perfect_crystal": -0.6}]}}}, "second_code": {"method": "Our DFT code repeated the stable states in r²SCAN+rVV10 as single points on VASP's structures and spins, with its own PAW files and its own energies of the elements. It then searched each for a lower electronic state, with the spin free and the atoms held. The structures, the band edges, any change in a larger supercell and any hydrogen-like estimate are taken from the first calculation, so those aren't checked.", "levels_above_valence_band": {"(+1/0)": {"VASP_eV": 0.35, "dft_eV": 0.35, "difference_as_percent_of_the_gap": -0.1}, "(0/−1)": {"VASP_eV": 1.24, "dft_eV": 1.23, "difference_as_percent_of_the_gap": -0.5}, "(−1/−2)": {"VASP_eV": 2.24, "dft_eV": 2.25, "difference_as_percent_of_the_gap": 0.6}}, "formation_energy_from_the_elements_in_mid_gap": {"VASP_eV": 1.98, "dft_eV": 1.99, "difference_as_percent": 0.6}, "search_by_charge": {"+1": "It found no state more than 0.05 eV lower.", "0": "It found no state more than 0.05 eV lower.", "−1": "It found no state more than 0.05 eV lower.", "−2": "It found no state more than 0.05 eV lower."}}}, "HSE06": {"method": {"name": "HSE06 supercell at one k-point, with the atoms relaxed from where r²SCAN+rVV10 left them after a search in PBEsol, and corrected for its size, with r²SCAN+rVV10's changes of energy in a larger supercell of 128 atoms", "program": "Our DFT code, after the semilocal runs in VASP 6.6.1, with our own scripts for the search, the relaxations and the size correction", "known_error": "As it's run here, against 33 measured levels of 4d and 5d metals on a site (21 in Si or Ge), this method was 0.12 eV off on average, or 10% of the gap (32% at worst), and mostly too high, where guessing mid-gap is 26% off. Any that it didn't find in the gap (6) count as at its edge. That passed our mark. The tests of the method as it's run here weren't blind: the calculation, and our rules for which values count, were refined after results on those cases had been seen, though nothing was fitted to them."}, "values": {"host_band_gap_eV": 2.32, "stable_charges": [1, 0, -1], "transition_levels": [{"charges": "+1/0", "above_valence_band_eV": 0.09, "below_conduction_band_eV": 2.24}, {"charges": "0/-1", "above_valence_band_eV": 1.14, "below_conduction_band_eV": 1.18}]}}, "DD-RSH-CAM": {"method": {"name": "DD-RSH-CAM supercell at one k-point, with the atoms relaxed from where r²SCAN+rVV10 left them after a search in PBEsol, and corrected for its size, with r²SCAN+rVV10's changes of energy in a larger supercell of 128 atoms", "program": "Our DFT code, after the semilocal runs in VASP 6.6.1, with our own scripts for the search, the relaxations and the size correction", "known_error": "As it's run here, against 31 measured levels of 4d and 5d metals on a site (21 in Si or Ge), this method was 0.17 eV off on average, or 13% of the gap (32% at worst), and mostly too high, where guessing mid-gap is 25% off. Any that it didn't find in the gap (6) count as at its edge. That passed our mark. It gave no value for 2 more. The tests of the method as it's run here weren't blind: the calculation, and our rules for which values count, were refined after results on those cases had been seen, though nothing was fitted to them."}, "values": {"stable_charges": null, "transition_levels": null}}}, "formation_energy_from_the_elements_in_mid_gap": {"about": "The guest comes from its element at 0 K, and any atom that it replaces returns to its own, so no compound limits their chemical potentials. The Fermi level is in the middle of HSE06's gap, and each method has its own lowest charge there. The elements have r²SCAN's structures and magnetic orders in each method, but for weak moments and moves worth under 0.05 eV, and any change that r²SCAN found in a larger supercell is added in each. Unless it's noted otherwise, the r²SCAN and rev-vdW-DF2 values are VASP's, shifted by our DFT code's difference from it on single points in r²SCAN. The HSE06 value comes from the same code and supercells as its levels, with no dispersion forces. The rev-vdW-DF2 value comes from single points in VASP on r²SCAN's structures and spins, at each charge within 0.5 eV of the lowest in r²SCAN. HSE06's and rev-vdW-DF2's formation energies haven't been checked against measurements. The charge in mid-gap is 0 in r²SCAN+rVV10, −1 in HSE06, 0 in rev-vdW-DF2. HSE06's value rests on elemental Rh, and a hybrid is poorly suited to a metal with partly filled d bands.", "r²SCAN+rVV10": {"program": "VASP, shifted towards our DFT code", "charge": 0, "energy_eV": 1.99}, "HSE06": {"program": "our DFT code", "charge": -1, "energy_eV": 1.56, "by_charge_with_fermi_level_at_valence_band_top_eV": {"+1": 1.49, "0": 1.58, "−1": 2.72}}, "rev-vdW-DF2": {"program": "VASP, shifted towards our DFT code", "charge": 0, "energy_eV": 2.17}, "agreement": {"on_the_sign": "they agree", "spread_eV": 0.61, "spread_as_percent_of_the_mean_size": 32}}, "explaining_quantities": {"about": "These are for the first supercell, and the charges that came out stable, except those whose energy is only an estimate. Each functional relaxes from the last one's structure, and stops once it's predicted to gain under 8 meV more (16 in r²SCAN, after its first step), so distances may be a few hundredths of an Å off its own minimum, or still the last one's. One k-point can split bonds that should be equal, by as much as 6% for a soft centre in a narrow gap, and so a splitting of that size doesn't show a real distortion. A guest's move off its site may be false too. Orbitals are Kohn–Sham ones at the supercell's one k-point, which misses the band edges, and count from that functional's own valence-band top with no correction for the cell's charge, so they aren't transition levels. The nearest atoms needn't all be bonded.", "host_band_edges_on_r²SCAN+rVV10's_structure_with_the_mean_potentials_aligned": {"r²SCAN+rVV10": {"valence_band_top_eV": 0.0, "conduction_band_bottom_eV": 1.84}, "HSE06": {"valence_band_top_eV": -0.28, "conduction_band_bottom_eV": 2.05}}, "host_static_permittivity_in_r²SCAN_principal_values": [10.3, 10.3, 10.3], "r²SCAN+rVV10": {"moments_and_shares": "within VASP's atomic spheres", "nearest_atoms_of_the_replaced_atom_Å": {"Te": [2.63, 2.63, 2.64, 2.64]}, "by_charge": {"+1": {"is_settled": false, "nearest_atoms_Å": {"Te": [2.61, 2.61, 2.63, 2.63]}, "guest_off_its_site_Å": 0.06, "largest_move_of_a_host_atom_Å": 0.06, "the_cell's_moment_μB": 2, "moment_on_the_guest_μB": 1.19, "highest_filled_orbital": {"eV": -0.05, "percent_on_the_guest": 33}, "lowest_empty_orbital": {"eV": 0.31, "percent_on_the_guest": 31}}, "0": {"nearest_atoms_Å": {"Te": [2.65, 2.65, 2.65, 2.65]}, "guest_off_its_site_Å": 0.07, "largest_move_of_a_host_atom_Å": 0.05, "the_cell's_moment_μB": 3, "moment_on_the_guest_μB": 1.63, "highest_filled_orbital": {"eV": 0.24, "percent_on_the_guest": 26}, "lowest_empty_orbital": {"eV": 0.91, "percent_on_the_guest": 71}}, "-1": {"nearest_atoms_Å": {"Te": [2.61, 2.62, 2.66, 2.66]}, "guest_off_its_site_Å": 0.22, "largest_move_of_a_host_atom_Å": 0.15, "the_cell's_moment_μB": 2, "moment_on_the_guest_μB": 1.26, "highest_filled_orbital": {"eV": 0.67, "percent_on_the_guest": 69}, "lowest_empty_orbital": {"eV": 1.61, "percent_on_the_guest": 70}}, "-2": {"nearest_atoms_Å": {"Te": [2.57, 2.58, 2.59, 2.59]}, "guest_off_its_site_Å": 0.1, "largest_move_of_a_host_atom_Å": 0.12, "the_cell's_moment_μB": 1, "moment_on_the_guest_μB": 0.69, "highest_filled_orbital": {"eV": 1.57, "percent_on_the_guest": 70}, "lowest_empty_orbital": {"eV": 2.09, "percent_on_the_guest": 71}}}}, "HSE06": {"moments_and_shares": "Hirshfeld's and Voronoi's, in our DFT code", "nearest_atoms_of_the_replaced_atom_Å": {"Te": [2.63, 2.63, 2.64, 2.64]}, "by_charge": {"+1": {"nearest_atoms_Å": {"Te": [2.57, 2.57, 2.59, 2.6]}, "guest_off_its_site_Å": 0.04, "largest_move_of_a_host_atom_Å": 0.07, "the_cell's_moment_μB": 2, "moment_on_the_guest_μB": 1.24, "highest_filled_orbital": {"eV": -0.19, "percent_on_the_guest": 18}, "lowest_empty_orbital": {"eV": 0.56, "percent_on_the_guest": 25}}, "0": {"nearest_atoms_Å": {"Te": [2.61, 2.61, 2.62, 2.62]}, "guest_off_its_site_Å": 0.06, "largest_move_of_a_host_atom_Å": 0.05, "the_cell's_moment_μB": 3, "moment_on_the_guest_μB": 1.74, "highest_filled_orbital": {"eV": 0.12, "percent_on_the_guest": 13}, "lowest_empty_orbital": {"eV": 1.49, "percent_on_the_guest": 54}}, "-1": {"nearest_atoms_Å": {"Te": [2.59, 2.6, 2.64, 2.64]}, "guest_off_its_site_Å": 0.25, "largest_move_of_a_host_atom_Å": 0.15, "the_cell's_moment_μB": 2, "moment_on_the_guest_μB": 1.37, "highest_filled_orbital": {"eV": 0.41, "percent_on_the_guest": 24}, "lowest_empty_orbital": {"eV": 2.33, "percent_on_the_guest": 54}}}}, "DD-RSH-CAM": {"moments_and_shares": "Hirshfeld's and Voronoi's, in our DFT code", "nearest_atoms_of_the_replaced_atom_Å": {"Te": [2.63, 2.63, 2.64, 2.64]}, "by_charge": {"+1": {"is_settled": false, "nearest_atoms_Å": {"Te": [2.6, 2.6, 2.61, 2.61]}, "guest_off_its_site_Å": 0.05, "largest_move_of_a_host_atom_Å": 0.05, "the_cell's_moment_μB": 2, "moment_on_the_guest_μB": 1.67, "highest_filled_orbital": {"eV": -0.23, "percent_on_the_guest": 3}, "lowest_empty_orbital": {"eV": 0.58, "percent_on_the_guest": 13}}, "0": {"is_settled": false, "nearest_atoms_Å": {"Te": [2.63, 2.63, 2.64, 2.64]}, "guest_off_its_site_Å": 0.06, "largest_move_of_a_host_atom_Å": 0.03, "the_cell's_moment_μB": 3, "moment_on_the_guest_μB": 1.94, "highest_filled_orbital": {"eV": 0.05, "percent_on_the_guest": 8}, "lowest_empty_orbital": {"eV": 2.01, "percent_on_the_guest": 55}}, "-1": {"is_settled": false, "nearest_atoms_Å": {"Te": [2.61, 2.62, 2.67, 2.67]}, "guest_off_its_site_Å": 0.27, "largest_move_of_a_host_atom_Å": 0.18, "the_cell's_moment_μB": 2, "moment_on_the_guest_μB": 1.53, "highest_filled_orbital": {"eV": 0.32, "percent_on_the_guest": 17}, "lowest_empty_orbital": {"eV": 3.04, "percent_on_the_guest": 49}}, "-2": {"is_settled": false, "nearest_atoms_Å": {"Te": [2.54, 2.54, 2.59, 2.59]}, "guest_off_its_site_Å": 0.14, "largest_move_of_a_host_atom_Å": 0.15, "the_cell's_moment_μB": 1, "moment_on_the_guest_μB": 0.81, "highest_filled_orbital": {"eV": 1.55, "percent_on_the_guest": 50}, "lowest_empty_orbital": {"eV": 3.56, "percent_on_the_guest": 0}}}}}, "structure": {"host": {"relaxed_in": "r²SCAN+rVV10", "relaxed_by": "our DFT code", "cell": {"a": 6.081}, "sites": [["Zn", "4a", 0, 0, 0], ["Te", "4c", 0.25, 0.25, 0.25]], "starting_structure": "a measured one from the Crystallography Open Database"}, "defect_in_r²SCAN+rVV10": {"supercell_vectors_Å": [[9.122, 0.0, -9.122], [0.0, 9.122, -9.122], [9.122, 9.122, 0.0]], "the_16_nearest_atoms_from_the_guest_by_charge_Å": {"+1, not settled": [["Te", -1.48, -1.52, 1.51], ["Te", 1.5, -1.52, -1.49], ["Te", -1.49, 1.56, -1.5], ["Te", 1.5, 1.55, 1.5], ["Zn", -3.05, -3.01, -0.03], ["Zn", -3.02, 0.09, 3.04], ["Zn", 3.04, 0.09, -3.02], ["Zn", -3.03, 0.06, -3.03], ["Zn", -0.03, -3.01, -3.05], ["Zn", 3.07, -3.01, 0.05], ["Zn", 0.05, -3.01, 3.07], ["Zn", 3.05, 0.06, 3.05], ["Zn", -3.04, 3.12, 0.03], ["Zn", 0.03, 3.12, -3.04], ["Zn", 3.05, 3.12, -0.01], ["Zn", -0.01, 3.12, 3.06]], "0": [["Te", -1.54, -1.49, 1.55], ["Te", 1.56, -1.49, -1.54], ["Te", 1.51, 1.57, 1.51], ["Te", -1.51, 1.58, -1.5], ["Zn", -3.05, -2.98, 0.0], ["Zn", 0.0, -2.98, -3.05], ["Zn", 0.01, -2.98, 3.06], ["Zn", 3.06, -2.98, 0.01], ["Zn", -3.03, 0.08, -3.03], ["Zn", 3.04, 0.08, 3.04], ["Zn", 3.06, 0.08, -3.04], ["Zn", -3.04, 0.08, 3.06], ["Zn", 0.01, 3.11, -3.03], ["Zn", -3.03, 3.11, 0.02], ["Zn", 3.04, 3.1, 0.0], ["Zn", 0.0, 3.11, 3.04]], "-1": [["Te", -1.62, 1.24, -1.62], ["Te", 1.62, 1.27, 1.62], ["Te", 1.45, -1.67, -1.47], ["Te", -1.47, -1.67, 1.45], ["Zn", 3.04, 2.79, 0.05], ["Zn", -0.06, 2.78, -3.05], ["Zn", -3.05, 2.78, -0.06], ["Zn", 0.04, 2.79, 3.04], ["Zn", 3.0, -0.24, -3.02], ["Zn", -3.02, -0.24, 3.01], ["Zn", 3.09, -0.25, 3.09], ["Zn", 2.99, -3.21, -0.04], ["Zn", -0.05, -3.21, 3.0], ["Zn", -3.1, -0.25, -3.1], ["Zn", -3.01, -3.21, 0.03], ["Zn", 0.03, -3.21, -3.01]], "-2": [["Te", 1.52, 1.4, 1.53], ["Te", -1.53, 1.4, -1.53], ["Te", -1.43, -1.61, 1.44], ["Te", 1.43, -1.61, -1.44], ["Zn", 3.01, 2.92, 0.06], ["Zn", 0.06, 2.92, 3.01], ["Zn", -3.02, 2.92, -0.07], ["Zn", -0.07, 2.92, -3.02], ["Zn", 2.97, -0.17, -2.98], ["Zn", -2.98, -0.17, 2.98], ["Zn", 3.02, -0.05, 3.02], ["Zn", -3.03, -0.04, -3.03], ["Zn", -3.0, -3.12, 0.06], ["Zn", 3.0, -3.12, -0.06], ["Zn", 0.06, -3.12, -3.01], ["Zn", -0.06, -3.12, 3.01]]}}}, "notes": {"on all the methods": ["Charges from +3 to −3 were calculated, in a supercell of 54 atoms whose images lie 12.9 Å apart. There, at one mean-value k-point, away from Γ, VASP relaxed 55 defect structures with PBEsol, and then, with r²SCAN+rVV10, the best at each charge that the defect held. A relaxation stops, often at its first step in the second functional, once it is predicted to gain under 4 meV more in the first or 8 meV in the second (16 after its first step), and that gain is counted. One that runs out of steps may have up to 50 meV left. The size correction (after Kumagai and Oba) uses a static permittivity of 10.3. Of the structures in PBEsol, 28 began from random distortions, at charges of +2, +1, 0, −1 and −2. Where PBEsol left other forms near the best there, the lowest few were relaxed in r²SCAN+rVV10 too. That stage found no clearly lower state that is counted.", "Every value leaves out spin–orbit coupling, which in r²SCAN+rVV10 narrows the host's gap by 0.27 eV (15%).", "The host was relaxed with its symmetry kept. On a coarser k-mesh that both codes took, VASP's gap with the supercell's PAW files differs from our DFT code's in HSE06 by −0.140 eV (−6.0%), and in DD-RSH-CAM by −0.109 eV (−3.9%). The conduction-band bottom is set by our DFT code's gap, so depths below it from VASP's cells would change by as much against VASP's own.", "DD-RSH-CAM's share of exact exchange comes from the electronic permittivity in r²SCAN, and wasn't made self-consistent. Fitted to the screening in the random-phase approximation on r²SCAN's bands, its inverse range is 1.19 Å⁻¹.", "The search can still miss a lower structure. In 91 settled defects of a random sample, twelve further random starting structures at each charge that they held lowered the least energy at some Fermi level by over 0.1 eV in 11, in r²SCAN's first supercell. The median of those falls was 0.4 eV (17% of the gap), and the largest 1.9 eV. Counting unstable charges too, 27 of 424 states fell by over 0.1 eV. This record's values include no such further random structures.", "To scale any error here, 0.1 eV is 4.3% of this crystal's gap in HSE06. The tests and other runs of ours that the methods' notes cite mostly used earlier builds of the programs."], "on r²SCAN+rVV10": ["Aligned by the mean electrostatic potential, HSE06's valence-band top lies 0.28 eV below r²SCAN+rVV10's, and its conduction-band bottom 0.21 eV above r²SCAN+rVV10's, whose gap is 1.84 eV with the supercell's settings. Unless it is said below, a deep level stays put while those edges move, so its depth changes by that edge's shift.", "With r²SCAN+rVV10, VASP also relaxed the states that are stable or nearly so in a larger supercell, of 128 atoms whose images lie 17.2 Å apart, and corrected them likewise. That changed their energies by +0.01 eV at +2, +0.08 eV at +1, 0.00 eV at 0, +0.05 eV at −1 and +0.04 eV at −2. The results include those changes, while the structures and the relaxation that follows a capture are the first cell's. Any other charge takes the change of the nearest one that was repeated.", "At a charge of +1, with two unpaired electrons and 70% of the atoms' spin on one Rh, it has 4 Te at 2.62 Å, where Zn had 4 Te at 2.63 Å. At a charge of 0, with three unpaired electrons and 70% of the atoms' spin on one Rh, it has 4 Te at 2.65 Å, where Zn had 4 Te at 2.63 Å. At a charge of −1, with two unpaired electrons and 78% of the atoms' spin on one Rh, it has 4 Te at 2.61 to 2.66 Å, where Zn had 4 Te at 2.63 Å. At a charge of −2, with one unpaired electron and 79% of the atoms' spin on one Rh, it has 4 Te at 2.58 Å, where Zn had 4 Te at 2.63 Å.", "The atoms then move, by 5.5 amu^½ Å in mass-weighted distance, and give 0.27 eV to phonons, so the emission peaks at 0.97 eV. Of that relaxation, 0.05 eV is the correction for the cell's size, mostly for the ions' polarisation beyond it. The motion and its forces are only those within the cell. By the forces that set off that motion, the phonons' mean energy is 14 meV, and so the Huang–Rhys factor is 19. That makes the band 0.15 eV wide at half its height in the cold, and 0.28 eV at 300 K. The two states' parabolas cross 0.88 eV up, which is the classical barrier to capture without light. Any error in HSE06's gap passes into these energies. Stiff modes rule the phonons' mean energy, so the Huang–Rhys factor is a lower bound. This isn't the light of a transition within Rh's own d or f shells, which wasn't calculated. In our tests of an earlier version of this method in GaN, emission peaks were 0.15 to 0.9 eV too low, or 4 to 26% of its gap.", "Where Rh has a partly filled d or f shell, its levels are less sure, since r²SCAN misplaces such a shell. The spin isn't settled, since in the first supercell, with no unpaired electrons the charge of +1 lies only about 0.04 eV higher than with two. That near the conduction-band bottom, and at so high a charge, (−1/−2) may not lie in the gap at all, given the error of the correction for the cell's size.", "These numbers aren't settled, and are only for information. With the Fermi level at the valence-band top, the formation energy came out at 2.55 eV at a charge of +3.", "At a charge of −3, where it isn't stable, the last carriers may be the band's own, which only so small a cell holds near the defect. The level (−1/−2) lies inside r²SCAN's own conduction band, and would leave the gap if it moved with that edge to HSE06's.", "The chemical potentials rest on energies at 0 K in r²SCAN+rVV10, by our DFT code, of the elements, the host and any competing phases, each relaxed within its symmetry and searched for lower magnetic states in small cells. Those phases were picked from lists of known and predicted crystals by earlier calculations and learned potentials' estimates, so one may have been missed. Unmeasured cells that seem to be only the host with a little of the guest weren't counted.", "The potentials depend on a compound of which our lists have no measured structure. If it isn't really so stable, the defect would usually cost less.", "Only the nearest neighbours are listed, so longer bonds may be left out."], "on HSE06": ["Our DFT code then relaxed the perfect cell and nine of the defect's structures in HSE06, on the same lattice but without dispersion forces. The perfect cell's atoms hardly moved. The valence-band top is the perfect cell's highest level, moved by HSE06's step from its k-point to the true top, and the gap of 2.3 eV is HSE06's by our DFT code.", "At each structure's end our DFT code searched for a lower electronic state, with the net spin free. The atoms were held in that search, so it can miss a state that is lower only once they have moved. For the states that count it found none more than 0.03 eV lower.", "With r²SCAN+rVV10, VASP also relaxed the states that are stable or nearly so in a larger supercell, of 128 atoms whose images lie 17.2 Å apart, and corrected them likewise. That changed their energies by +0.01 eV at +2, +0.08 eV at +1, 0.00 eV at 0, +0.05 eV at −1 and +0.04 eV at −2. HSE06 wasn't run in that cell, and its energies at those charges are given the same changes. Any other charge takes the change of the nearest one that was repeated.", "At a charge of +1, with two unpaired electrons and 58% of the atoms' spin on one Rh, it has 4 Te at 2.58 Å, where Zn had 4 Te at 2.63 Å. At a charge of 0, with three unpaired electrons and 58% of the atoms' spin on one Rh, it has 4 Te at 2.62 Å, where Zn had 4 Te at 2.63 Å. At a charge of −1, with two unpaired electrons and 68% of the atoms' spin on one Rh, it has 4 Te at 2.59 to 2.64 Å, where Zn had 4 Te at 2.63 Å.", "The defect's own relaxation in HSE06 gained 0.03 eV at +3, 0.02 eV at +2, 0.01 eV at +1, 0.01 eV at 0, 0.01 eV at −1, 0.01 eV at −2 and 0.01 eV at −3.", "The atoms then move, by 5.7 amu^½ Å in mass-weighted distance, and give 0.26 eV to phonons, so the emission peaks at 0.92 eV. Of that relaxation, 0.06 eV is the correction for the cell's size, mostly for the ions' polarisation beyond it. The motion and its forces are only those within the cell. By the forces that set off that motion, the phonons' mean energy is 14 meV, and so the Huang–Rhys factor is 18. That makes the band 0.14 eV wide at half its height in the cold, and 0.28 eV at 300 K. The two states' parabolas cross 0.82 eV up, which is the classical barrier to capture without light. Any error in HSE06's gap passes into these energies. Stiff modes rule the phonons' mean energy, so the Huang–Rhys factor is a lower bound. This isn't the light of a transition within Rh's own d or f shells, which wasn't calculated. This hybrid's light, as it's calculated here, wasn't checked against measurement.", "Where Rh has a partly filled d or f shell, its levels are less sure, since its starting structures and spins come from semilocal functionals, and a hybrid too can misplace such a shell.", "The level (+1/0) lies so near the valence-band top that the charge +1 may not be stable.", "Only the nearest neighbours are listed, so longer bonds may be left out."], "on DD-RSH-CAM": ["Our DFT code then relaxed the perfect cell and nine of the defect's structures in DD-RSH-CAM, on the same lattice but without dispersion forces. The perfect cell's atoms hardly moved. The valence-band top is the perfect cell's highest level, moved by DD-RSH-CAM's step from its k-point to the true top, and the gap of 2.8 eV is DD-RSH-CAM's by our DFT code. DD-RSH-CAM's share of exact exchange falls from 100% at short range to 13% at long range, which is the inverse of the crystal's electronic permittivity, and is half way between at 0.4 Å.", "At each structure's end our DFT code searched for a lower electronic state, with the net spin free. The atoms were held in that search, so it can miss a state that is lower only once they have moved. For the states that count it found none more than 0.03 eV lower.", "With r²SCAN+rVV10, VASP also relaxed the states that are stable or nearly so in a larger supercell, of 128 atoms whose images lie 17.2 Å apart, and corrected them likewise. That changed their energies by +0.01 eV at +2, +0.08 eV at +1, 0.00 eV at 0, +0.05 eV at −1 and +0.04 eV at −2. DD-RSH-CAM wasn't run in that cell, and its energies at those charges are given the same changes. Any other charge takes the change of the nearest one that was repeated.", "Its levels in DD-RSH-CAM aren't settled, since at a charge of +1 a carrier has a wide orbital, which in so small a cell gains up to 0.2 eV too much by exchange with itself.", "That puts (+1/0) 1.97 eV, (0/−1) 1.09 eV and (−1/−2) 0.09 eV below HSE06's conduction-band bottom.", "These further numbers aren't settled. By DD-RSH-CAM's own states, at +3, +2, +1, 0, −1, −2 and −3, (+1/0) lies 0.10 eV above the valence-band top, (0/−1) lies 1.33 eV above the valence-band top and (−1/−2) lies 0.00 eV below the conduction-band bottom. The energy of so spread a hole depends on the cell. At its one k-point, the perfect crystal's highest filled level lies 0.11 eV below the valence-band top, and the hole gains up to 0.20 eV by exchange with itself."]}, "run_times": ["HSE06 single point, with a search for lower states, in our DFT code, 2 runs (54 atoms): 549 to 1,686 s each on 8 vCPUs (Intel Xeon).", "HSE06 relaxation, with a search for lower states, in our DFT code, 11 runs (54 atoms): 258 to 7,100 s each on 8 vCPUs (AMD EPYC, Intel Xeon).", "HSE06 band edges of the host in our DFT code (2 atoms): 20 s on 16 vCPUs (AMD EPYC).", "DD-RSH-CAM single point, with a search for lower states, in our DFT code (54 atoms): 678 s on 8 vCPUs (Intel Xeon).", "DD-RSH-CAM relaxation, with a search for lower states, in our DFT code, 10 runs (54 atoms): 323 to 5,048 s each on 8 vCPUs (AMD EPYC, Intel Xeon).", "DD-RSH-CAM band edges of the host in our DFT code (2 atoms): 23 s on 16 vCPUs (AMD EPYC).", "HSE06 single point of a reference in our DFT code, 2 runs (1 to 2 atoms): 16 to 20 s each on 8 vCPUs (AMD EPYC).", "r²SCAN+rVV10 single point, with a search for lower states, in our DFT code, 5 runs (54 atoms): 88 to 294 s each on 8 vCPUs (AMD EPYC, Intel Xeon).", "r²SCAN+rVV10 single point of a reference in our DFT code, 2 runs (1 to 2 atoms): 3 to 4 s each on 8 vCPUs (AMD EPYC)."]}